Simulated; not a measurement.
{"capacitor": "A film of wurtzite GaN (0001), 8 cation planes thick, at the polar bulk's lattice, between Ti(0001) electrodes", "model": "It's a periodic stack at 0 K, which starts as one domain with abrupt, coherent interfaces, though the search may move their outermost anions. One slab of the electrode joins the film's top to the next image's bottom, which shorts the capacitor. The cell's area is 61.4 Å², each plane has 7 of the film's cations, and the electrodes are strained onto it. Unless a change is named, the film starts stoichiometric, in whole bilayers. Polarisation is counted from the flat, layered form's, so it points to the metal-polar face.", "method": "Plane-wave PAW DFT in VASP 6.6.1 at 520 eV, with 4 irreducible k-points, Gaussian smearing of 0.15 eV and no spin. For each face the learned potential PET-MAD proposed structures, from a basin-hopping search of the registry and the outermost atoms' places, at one orientation of the electrode. Where it found several low ones, they were ranked by three DFT steps each, in a film of 6 cation planes whose middle was held as in the bulk. The whole stack's atoms and its third cell vector were then relaxed in r²SCAN+rVV10, with PET-MAD proposing the steps. Every other method is a single point on that structure. A barrier is the distance from the Fermi level to the film's band edge, extrapolated to its outermost cations along the straight line of the electrostatic potential at its middle's atoms, whose slope is the field. In a polar (001) fluorite that line is fitted with a tail from each face, which falls to 31% a plane, so its field is the one that the middle would have without the faces' distortions. r²SCAN+rVV10's edges are those of a crystal that repeats the film's middle, on a Γ-centred mesh and without spin–orbit coupling. Each other method's edges are those, moved by its difference from r²SCAN+rVV10 in the bulk. r²SCAN+rVV10, PBEsol, LDA and RPBE, whose gaps are too small, are each self-consistent in the whole stack. The values with HSE06's edges keep r²SCAN+rVV10's potential and Fermi level in the stack. The polarisation is the Berry phase of the crystal that repeats the middle, and the displacement field adds the electrons' response to the film's field, by PBEsol's optical permittivity. A layer's offset is null where it lacks a fifth or more of the bulk's anions. A contact is a pair within 1.2 times the sum of its covalent radii, and isn't a bond where anions lie between two metals.", "known_errors": "These ideal interfaces miss our marks against measured ones, which are rough, oxidised and full of defects. Our 52 barriers with HSE06's edges are a mean of 0.6 eV (28%) off, counting three that we couldn't calculate as wholly wrong, and their changes between electrodes 0.47 eV (94%), with 71% of signs right. In GaN the Fermi level always came out too near the valence band, by up to 1.2 eV. In our own tests, HSE06 in the whole stack differed from its edges alone by a mean of 0.15 eV, and by up to 0.7 (25%). An electrode twice as thick moved two stacks' barriers by up to 0.07 eV (3%), and Quantum ESPRESSO matched VASP's PBEsol barriers to a mean of 0.01 eV (under 1%). The barriers' changes on switching also miss our mark. Eight are a mean of 0.7 eV (130%) from measured ones, which is worse than guessing no change. SrRuO₃'s screening length on BaTiO₃ is 2.1 and 3.4 times two measured ones. An electrode twice as thick moved two stacks' changes by 0.05 eV (14 and 10%). Faces of nearly the same energy can have very different barriers, and the search can miss a lower one. Between HfO₂, Hf₀.₅Zr₀.₅O₂ and ZrO₂ on one electrode, beyond the usual shift between those films, 30% of the barriers differed by over 0.25 eV (14% of their mean), and the worst by 2.5 eV, which can reverse the change on switching. So such a difference may come from the face that was found, and not from the film or electrode.", "numerical_checks": "The relaxation took 9 DFT points, and left a largest force of 0.021 eV/Å. A single point with spin ended with moments of up to 0.38 µB, on Ti, and an energy 0.032 eV a cell lower. Spin moves r²SCAN+rVV10's barriers by up to 0.003 eV (0.1% of its gap), and the voltage across the film from 1.307 to 1.306 V (by 0%).", "doubts": ["Some of these results are doubtful; see the notes after them."], "the_film's_bulk": {"lattice": "stress-free", "atoms_in_its_cell": 4, "that_cell's_r²SCAN+rVV10_edges_A": [3.181, 3.181, 5.181], "angles_deg": [90.0, 90.0, 120.0], "gaps_eV": {"r²SCAN+rVV10": 2.32, "PBEsol": 1.91, "LDA": 1.96, "RPBE": 2.01, "TASK": 3.0, "HSE06": 3.25}, "the_polar_phase's_r²SCAN+rVV10_polarisation_across_the_film_uC_per_cm2": 133.9, "its_PBEsol_optical_permittivity": 5.9}, "the_electrodes": {"crystal": "hcp Ti", "face": "Ti(0001)", "r²SCAN+rVV10_bulk_a_b_c_A": [2.927, 2.927, 4.626], "principal_strains_to_fit_the_film_percent": [-4.1, -4.1], "atomic_planes": 6, "atoms_in_its_first_plane": {"Ti": 9}}, "polarised_upwards": {"outcome": "It stays polar, with 102% of the bulk's polarisation across its middle.", "between_the_outermost_cation_planes_A": 18.27, "barriers_at_the_bottom_and_top_eV": {"HSE06's edges on r²SCAN+rVV10's line-up": {"for_electrons": [0.36, 1.66], "for_holes": [2.87, 1.56]}, "r²SCAN+rVV10": {"for_electrons": [-0.02, 1.29], "for_holes": [2.31, 1.0]}, "PBEsol": {"for_electrons": [-0.18, 0.99], "for_holes": [2.06, 0.89]}, "LDA": {"for_electrons": [-0.12, 1.05], "for_holes": [2.06, 0.89]}, "RPBE": {"for_electrons": [-0.14, 1.06], "for_holes": [2.12, 0.93]}, "PBEsol_on_a_finer_k-mesh": {"for_electrons": [-0.18, 0.98], "for_holes": [2.06, 0.9]}, "r²SCAN+rVV10_with_spin": {"for_electrons": [-0.01, 1.29], "for_holes": [2.3, 1.0]}}, "r²SCAN+rVV10_in_the_middle": {"upward_polarisation_of_its_structure_at_no_field_uC_per_cm2": 137.0, "upward_displacement_field_uC_per_cm2": 140.7, "strain_across_the_film_percent": 0.1}, "r²SCAN+rVV10_cation_planes_from_the_bottom": {"height_A": [0.0, 2.58, 5.17, 7.76, 10.36, 12.95, 15.56, 18.27], "cations'_offset_above_their_layer's_anions_A": [1.97, 0.65, 0.65, 0.66, 0.65, 0.66, 0.67, -1.34], "that_offset_in_the_bulk_A": [0.64, 0.64, 0.64, 0.64, 0.64, 0.64, 0.64, 0.64], "states_at_the_Fermi_level_per_eV_and_cation": [0.1, 0.0066, 0.00087, 0.00024, 0.00058, 0.0039, 0.026, 0.14], "cations'_mean_Bader_charge_e": [0.61, 1.61, 1.62, 1.62, 1.62, 1.61, 1.4, -0.19]}, "r²SCAN+rVV10_structure": {"formula": "N56Ga56Ti54", "cell_A": [[-1.591, 8.265, 0.0], [-7.953, 2.755, 0.0], [4.102, -0.746, 35.04]], "only_these_atoms_are_printed": "those from 0.7 Å inside the outermost cations' planes to 3.7 Å outside"}}, "notes_on_the_results": {"doubts": ["In this stack, the top electrode's planes 1 and 2, counted from the film, rearranged, with atoms up to 1.3 Å (rms) from its crystal's sites.", "In this stack, the bottom face reacted in the search and isn't abrupt, as the electrode took 5 of the film's N in each cell, against 7 of its cations in a plane.", "In this stack, the top face reacted in the search and isn't abrupt, as the electrode took 4 of the film's N in each cell, against 7 of its cations in a plane.", "In this stack, in r²SCAN+rVV10 a band edge at a face is within 0.3 eV of the Fermi level or past it, so carriers may spill into the film and screen it more than they would with the true gap."]}, "run_times": ["r²SCAN+rVV10 relaxation of the film's bulk crystal in VASP (4 atoms): 376 s on 32 vCPUs (AMD EPYC).", "r²SCAN+rVV10, PBEsol, LDA, RPBE, TASK band edges of the film's bulk crystal in VASP (4 atoms): 32 s on 32 vCPUs (AMD EPYC).", "HSE06 band edges of the film's bulk crystal in VASP (4 atoms): 191 s on 32 vCPUs (AMD EPYC).", "r²SCAN+rVV10 Berry phases and PBEsol optical permittivity of the film's bulk crystal in VASP (4 atoms): 230 s on 32 vCPUs (AMD EPYC).", "r²SCAN+rVV10 relaxation of an electrode's bulk crystal in VASP (2 atoms): 327 s on 16 vCPUs (AMD EPYC).", "search for an interface's structure with the learned potential PET-MAD, 2 runs (110 atoms): 383 to 547 s each on 32 vCPUs (AMD EPYC, Intel Xeon).", "first relaxation of a capacitor with the learned potential PET-MAD, 3 runs (138 to 166 atoms): 16 to 30 s each on 8 vCPUs (AMD EPYC, Intel Xeon).", "r²SCAN+rVV10 relaxation of a capacitor in VASP, with steps from PET-MAD, 4 runs (138 to 166 atoms): 4,525 to 16,751 s each on 32 vCPUs (AMD EPYC, Intel Xeon).", "r²SCAN+rVV10 single point of a capacitor in VASP, with Bader charges by critic2 (166 atoms): 3,662 s on 32 vCPUs (AMD EPYC).", "PBEsol, LDA, RPBE single points of a capacitor in VASP (166 atoms): 4,734 s on 32 vCPUs (AMD EPYC).", "PBEsol single point of a capacitor in VASP (166 atoms): 3,185 s on 32 vCPUs (AMD EPYC).", "r²SCAN+rVV10 single point of a capacitor with spin in VASP (166 atoms): 8,737 s on 32 vCPUs (Intel Xeon).", "single points of a capacitor in VASP, with no result: 5,212 s on 32 vCPUs (AMD EPYC).", "r²SCAN+rVV10 band edges and Berry phase of a crystal that repeats the film's middle in VASP (4 atoms): 47 s on 32 vCPUs (AMD EPYC)."]}